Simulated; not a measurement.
{"formula": "WCoNiRu", "space_group": "Pmmm", "property": "altermagnetism and spin splitting", "method": {"name": "r²SCAN", "program": "dft", "known_error": "Its classing of a given order agreed with a second analysis for all 137 antiferromagnets in our tests, so it is as sure as the calculated order and structure."}, "notes": ["The values leave out spin–orbit coupling.", "The remaining notes are on the crystal's structure and ground state.", "r²SCAN puts the magnetic metals Cr, Fe and Co too low in energy beside many of their compounds, so one that has been made can seem unstable, most of all where that element is among its competing phases.", "r²SCAN can give a metal moments that are too large, or that the real one lacks, and can choose the wrong order."], "structure": {"cell": {"a": 3.649, "b": 3.682, "c": 3.733}, "sites": [["W", "1a", 0, 0, 0], ["Co", "1d", 0.5, 0, 0.5], ["Ni", "1g", 0, 0.5, 0.5], ["Ru", "1f", 0.5, 0.5, 0]], "relaxed_in": "r²SCAN", "starting_structure": "a calculated one from the Alexandria database"}, "values": {"is_altermagnet": false, "largest_spin_moment_within_a_sphere_μB": 1.49}, "ground_state": {"method": "r²SCAN", "program": "dft", "energy_above_hull_meV_per_atom": 61, "magnetic_order": "antiferromagnetic"}, "notes_on_the_results": {"notes": ["In the calculated order, spins are parallel out to 3.65 Å, and opposed in all of the Co–Co pairs at 3.68 Å and in none at 3.73 Å. The real crystal's pattern can be another.", "It isn't an altermagnet, since a translation takes one spin's atoms to the other's, which makes the two spins' bands the same at every k-point. None of the orders that were searched is one."]}}